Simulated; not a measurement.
{"material": "amorphous SiO₂/largely crystalline HfO₂ with an oxide layer of 50% In and 50% La, at 10.9×10¹⁴ cations/cm²", "family": "thinner and thicker dipole layers between amorphous silica and largely crystalline hafnia", "design": {"dopant": "In", "codopant": "La", "share": 50, "cations": 12}, "added_cations_1e14_per_cm2": {"In": 5.44, "La": 5.44}, "method": "Learned potentials made this structure. NEP89 quenched the two films, and PET-MAD relaxed them, and then, with every mass set to 25 u, melted the middle of the stack at 5000 K, held it at 3200 K for 4.5 ps, cooled it to 1400 K in 9 ps and then to 100 K, and relaxed it. r²SCAN at 500 eV (PAW, Γ point, dipole correction) then relaxed it for up to 12 steps, towards 0.12 eV/Å. Atoms tagged 0 stayed where the potentials put them, and those tagged 2 moved as one body. The undoped stacks' and crystalline oxides' values were calculated beforehand in the DFT code, with the same PAW files. A threshold shift is the vacuum step of a blank, which is the same stack with a layer of HfO₂, less this stack's. The blank's layer has as many cations as this one. What HSE06 adds to the blank is taken from a blank with eight. No cell was tested for whether bonds still join the silica to the hafnia.", "check_against_measurements": "At this dose the method failed its check. With La, Al and Y, mean shifts from the blank were 0.37 V off, where predicting no shift gives 0.29, though the three came out in the measured order. From the stack with no layer, which wasn't the check's zero, they were 0.20 V off. The measured values were interpolated or scaled from other doses, and the other elements and quantities are unchecked at this one. No measured shift was compared for In. Measured with La alone, in other stacks: −55 mV for each 10¹⁴/cm² (Suarez-Segovia et al., IEEE Electron Device Letters), and −0.35 V from a cap of unknown dose (Sato et al., VLSI Symposium 2008).", "limits": "There is no silicon channel, gate metal or fixed charge, and the layer was put at the interface by hand. The potentials have no explicit long-range electrostatics. PET-MAD's energies favour large dipoles more than r²SCAN's do, so it probably exaggerates differences between layers. The slab's free faces can set its gap. The melt's height is fixed by an assumed volume for each oxide, which the added thickness mostly repeats.", "note": "This is one small glass. Its step scatters from glass to glass by 0.6 to 1.2 V, depending on the layer, so only the mean of many is a prediction. A state's shares are as the DFT code divides it among the atoms, and another division would give other shares.", "zero_of_the_shifts": "The blank only adds HfO₂ to HfO₂, which should shift nothing, yet its vacuum step lies 0.41 ± 0.05 V from that of the stack with no layer, for an unknown cause. So the zero of these shifts is unsure by about that much, and those from the blank were mostly more negative than the measured ones.", "threshold_shift_of_all_cells_V": {"mean": -0.712, "standard_error": 0.066, "cells": 126, "mean_from_the_stack_with_no_layer": -0.309}, "left_out_of_the_mean_because": "the gap was under 0.2 eV", "r2SCAN": {"vacuum_step_hafnia_less_silica_eV": -0.001, "slab_gap_eV": 0.021, "highest_filled_state_shares": {"O": 0.8, "Si": 0.01, "Hf": 0.01, "In": 0.17, "La": 0.01}, "lowest_empty_state_shares": {"O": 0.95, "Si": 0.0, "Hf": 0.03, "In": 0.01, "La": 0.01}, "threshold_shift_V": -1.938, "largest_force_left_eV_per_angstrom": 0.429, "dopants": {"In": {"effective_coordination_number": 4.68, "oxygen_bond_angstrom": 2.15, "share_of_its_oxygens_on_Si": 0.32, "share_of_its_oxygens_on_Hf": 0.55}, "La": {"effective_coordination_number": 5.9, "oxygen_bond_angstrom": 2.431, "share_of_its_oxygens_on_Si": 0.19, "share_of_its_oxygens_on_Hf": 0.65}}, "Si_O_Si_bridges": 43, "oxygens_on_one_Si": 10, "O_O_bonds": 0}, "structure_from_the_learned_potentials": {"cell_angstrom": [10.5, 10.5, 31.0], "elements": "O O Si O O O O Si O O O Si O O O Si O Si Si O O O O O O O Si O Si Si O O O Si O O Si O Si O Si O O O O Si O O Si O Si O O O O Si O O Si O O Si Si O O Si Si O Si Si O O O Hf O Hf O Hf Hf Hf Hf Hf O O O O O Hf O O O O O O O Hf O Hf O Hf O Hf O O Hf O Hf O Hf O O O Hf O O O O Hf O O O O O Hf O Hf Hf O O O Hf O Hf O O O O Hf O Hf O O O O O O O In O In In O O O La O La La La O O La O In In O In O O O La O O O", "tags": "011101100111100111110100110110010101000001100110000011000111101100001101111222121222221211121211222122211122121111222122121211211211111122222121111111111111111111111111111111", "positions_angstrom": [[8.967, 6.445, 8.462], [9.877, 5.182, 16.787], [0.517, 2.777, 13.489], [4.999, 6.532, 10.21], [9.405, 0.626, 8.348], [8.558, 5.965, 13.123], [9.257, 5.071, 10.597], [9.169, 3.607, 6.593], [5.308, 5.463, 5.635], [3.603, 5.066, 11.987], [9.93, 9.181, 12.35], [8.404, 8.962, 11.716], [3.49, 7.775, 11.924], [7.286, 8.563, 8.226], [1.901, 3.538, 7.875], [3.209, 9.302, 11.512], [8.217, 10.185, 10.652], [2.062, 4.363, 9.227], [9.323, 0.661, 9.954], [2.793, 9.439, 9.935], [4.008, 9.13, 7.715], [3.662, 4.627, 9.27], [6.119, 5.39, 8.067], [0.86, 5.498, 9.136], [4.47, 10.327, 11.684], [0.332, 1.209, 13.109], [3.455, 10.267, 8.711], [7.491, 3.768, 12.019], [5.416, 2.256, 16.647], [6.698, 5.622, 6.516], [3.082, 10.198, 5.553], [0.301, 0.432, 10.604], [2.336, 0.606, 7.887], [0.485, 10.416, 12.133], [7.866, 4.524, 6.168], [2.052, 3.25, 13.14], [9.377, 0.523, 6.722], [7.292, 7.122, 6.16], [1.704, 3.716, 6.273], [3.676, 7.601, 5.42], [1.979, 0.696, 6.292], [1.968, 9.82, 12.407], [7.443, 8.952, 13.004], [3.804, 6.419, 7.599], [4.608, 0.813, 9.233], [2.895, 3.612, 11.813], [6.282, 1.688, 10.992], [8.884, 2.026, 6.269], [8.414, 7.812, 9.137], [9.402, 3.874, 8.179], [4.685, 5.792, 8.79], [0.396, 0.261, 6.144], [1.772, 3.628, 10.618], [10.065, 3.887, 12.724], [2.661, 4.949, 5.71], [9.754, 5.168, 9.083], [0.123, 4.007, 5.911], [8.798, 2.099, 10.518], [7.645, 2.178, 11.694], [5.503, 6.582, 13.025], [8.033, 7.683, 10.728], [7.172, 8.71, 6.592], [8.777, 4.736, 12.106], [3.866, 2.388, 11.412], [8.358, 9.813, 6.223], [4.127, 9.036, 6.098], [3.829, 6.07, 6.016], [2.122, 2.226, 5.716], [4.495, 6.456, 11.813], [4.797, 1.199, 10.838], [5.762, 9.239, 5.926], [9.798, 8.658, 9.1], [8.816, 7.438, 15.654], [8.662, 6.554, 17.668], [9.432, 4.323, 19.933], [3.896, 9.316, 24.046], [0.395, 5.435, 25.526], [2.143, 1.48, 25.149], [3.866, 8.266, 19.969], [7.392, 4.072, 24.056], [5.622, 5.699, 21.386], [2.145, 6.732, 25.154], [9.134, 5.482, 23.574], [7.396, 7.88, 25.58], [9.132, 0.231, 23.562], [0.394, 7.878, 25.576], [2.161, 7.042, 19.767], [0.394, 4.069, 24.051], [5.63, 7.015, 19.619], [5.246, 4.432, 19.751], [7.327, 4.351, 21.839], [5.647, 8.202, 23.765], [0.454, 1.583, 21.626], [2.143, 5.481, 23.57], [0.323, 6.793, 21.566], [9.201, 0.458, 21.364], [7.392, 2.627, 25.578], [7.394, 9.318, 24.046], [9.141, 2.956, 23.762], [9.116, 5.617, 21.423], [9.143, 8.202, 23.762], [0.393, 9.317, 24.047], [7.388, 0.185, 25.52], [0.45, 4.3, 21.952], [5.466, 5.441, 17.778], [7.42, 5.076, 18.115], [9.14, 1.481, 25.148], [5.642, 2.955, 23.764], [2.132, 0.379, 21.461], [5.645, 5.484, 23.572], [0.68, 0.218, 17.054], [3.931, 4.316, 21.976], [0.46, 3.01, 20.114], [8.408, 0.137, 16.048], [3.896, 0.182, 25.519], [2.146, 2.952, 23.759], [0.394, 2.625, 25.571], [7.408, 8.274, 20.213], [5.641, 0.232, 23.56], [3.894, 7.876, 25.576], [7.65, 8.36, 18.035], [2.144, 8.202, 23.762], [7.35, 9.521, 21.922], [5.646, 6.731, 25.158], [4.262, 1.23, 17.264], [3.846, 2.974, 20.422], [5.642, 1.478, 25.149], [3.677, 6.275, 17.596], [3.913, 6.845, 21.554], [0.386, 0.184, 25.519], [5.661, 0.446, 21.435], [0.454, 9.58, 21.924], [2.1, 5.766, 21.463], [7.32, 6.846, 21.662], [2.209, 4.348, 20.004], [3.882, 9.508, 21.757], [7.391, 5.435, 25.536], [9.143, 6.732, 25.158], [3.891, 2.624, 25.578], [3.894, 4.068, 24.053], [2.141, 0.229, 23.566], [5.867, 9.088, 15.224], [3.894, 5.434, 25.528], [2.12, 9.63, 19.805], [0.24, 3.107, 15.023], [9.419, 1.686, 19.578], [1.838, 6.543, 15.539], [0.825, 8.059, 7.811], [2.32, 1.707, 19.772], [9.686, 9.216, 16.767], [6.999, 7.312, 14.36], [4.915, 3.772, 16.865], [7.979, 1.365, 13.019], [5.359, 1.769, 19.919], [3.844, 7.621, 15.768], [9.103, 9.499, 19.99], [9.716, 2.189, 16.907], [6.114, 10.026, 17.449], [7.383, 3.035, 19.655], [7.445, 1.477, 21.471], [8.902, 6.842, 19.737], [1.544, 5.521, 17.832], [5.936, 6.482, 16.093], [0.352, 8.277, 20.032], [7.017, 0.191, 14.375], [5.737, 9.573, 19.875], [2.524, 0.312, 18.005], [6.807, 1.99, 17.529], [5.762, 1.675, 15.183], [3.834, 1.576, 21.896], [10.428, 5.781, 14.695], [3.856, 9.029, 17.854], [0.785, 3.203, 18.102], [0.047, 7.692, 17.921]]}, "structure_after_r2SCAN": {"cell_angstrom": [10.5, 10.5, 31.0], "elements": "O O Si O O O O Si O O O Si O O O Si O Si Si O O O O O O O Si O Si Si O O O Si O O Si O Si O Si O O O O Si O O Si O Si O O O O Si O O Si O O Si Si O O Si Si O Si Si O O O Hf O Hf O Hf Hf Hf Hf Hf O O O O O Hf O O O O O O O Hf O Hf O Hf O Hf O O Hf O Hf O Hf O O O Hf O O O O Hf O O O O O Hf O Hf Hf O O O Hf O Hf O O O O Hf O Hf O O O O O O O In O In In O O O La O La La La O O La O In In O In O O O La O O O", "tags": "011101100111100111110100110110010101000001100110000011000111101100001101111222121222221211121211222122211122121111222122121211211211111122222121111111111111111111111111111111", "positions_angstrom": [[8.967, 6.445, 8.462], [10.042, 4.794, 16.598], [0.573, 2.669, 13.379], [5.006, 6.53, 10.201], [9.405, 0.626, 8.348], [8.555, 5.849, 13.055], [9.24, 5.01, 10.574], [9.169, 3.607, 6.593], [5.308, 5.463, 5.635], [3.567, 5.041, 11.939], [9.938, 9.08, 12.316], [8.409, 8.884, 11.704], [3.464, 7.721, 11.893], [7.286, 8.563, 8.226], [1.901, 3.538, 7.875], [3.208, 9.254, 11.491], [8.241, 10.104, 10.632], [2.063, 4.355, 9.222], [9.345, 0.599, 9.951], [2.791, 9.404, 9.913], [4.008, 9.13, 7.715], [3.658, 4.632, 9.262], [6.119, 5.39, 8.067], [0.86, 5.498, 9.136], [4.457, 10.283, 11.675], [0.31, 1.109, 13.046], [3.455, 10.267, 8.711], [7.499, 3.64, 12.034], [5.108, 1.952, 16.293], [6.698, 5.622, 6.516], [3.082, 10.198, 5.553], [0.331, 0.32, 10.561], [2.336, 0.606, 7.887], [0.486, 10.314, 12.094], [7.866, 4.524, 6.168], [2.105, 3.121, 13.06], [9.377, 0.523, 6.722], [7.292, 7.122, 6.16], [1.704, 3.716, 6.273], [3.676, 7.601, 5.42], [1.979, 0.696, 6.292], [1.963, 9.732, 12.389], [7.437, 8.826, 12.972], [3.804, 6.419, 7.599], [4.608, 0.813, 9.233], [2.933, 3.558, 11.758], [6.341, 1.536, 11.007], [8.884, 2.026, 6.269], [8.414, 7.812, 9.137], [9.402, 3.874, 8.179], [4.685, 5.792, 8.79], [0.396, 0.261, 6.144], [1.787, 3.57, 10.582], [10.102, 3.788, 12.646], [2.661, 4.949, 5.71], [9.754, 5.168, 9.083], [0.123, 4.007, 5.911], [8.844, 2.01, 10.581], [7.674, 2.046, 11.745], [5.46, 6.513, 13.008], [8.05, 7.618, 10.709], [7.172, 8.71, 6.592], [8.778, 4.612, 12.064], [3.954, 2.39, 11.35], [8.358, 9.813, 6.223], [4.127, 9.036, 6.098], [3.829, 6.07, 6.016], [2.122, 2.226, 5.716], [4.474, 6.411, 11.781], [4.833, 1.149, 10.836], [5.762, 9.239, 5.926], [9.804, 8.662, 9.091], [8.838, 7.072, 15.51], [8.722, 6.041, 17.427], [9.467, 3.688, 19.602], [3.919, 8.618, 23.733], [0.417, 4.737, 25.213], [2.166, 0.782, 24.836], [3.814, 7.468, 19.38], [7.414, 3.374, 23.743], [5.64, 5.025, 21.096], [2.167, 6.034, 24.841], [9.157, 4.784, 23.261], [7.419, 7.182, 25.268], [9.155, -0.466, 23.25], [0.417, 7.18, 25.264], [2.037, 6.306, 19.461], [0.416, 3.371, 23.738], [5.836, 6.268, 19.346], [5.29, 3.745, 19.436], [7.362, 3.688, 21.49], [5.67, 7.504, 23.452], [0.488, 0.898, 21.33], [2.166, 4.783, 23.258], [0.35, 6.111, 21.349], [9.213, -0.176, 21.068], [7.414, 1.929, 25.266], [7.416, 8.62, 23.733], [9.163, 2.258, 23.449], [9.162, 4.952, 21.135], [9.166, 7.504, 23.449], [0.415, 8.619, 23.735], [7.411, -0.513, 25.207], [0.468, 3.618, 21.624], [5.548, 4.958, 17.563], [7.478, 4.49, 17.755], [9.162, 0.783, 24.835], [5.665, 2.257, 23.452], [2.196, -0.346, 21.154], [5.668, 4.786, 23.26], [0.566, -0.247, 16.772], [3.973, 3.64, 21.649], [0.477, 2.34, 19.82], [8.26, -0.17, 16.02], [3.918, -0.516, 25.206], [2.168, 2.254, 23.446], [0.417, 1.927, 25.259], [7.406, 7.619, 19.934], [5.664, -0.466, 23.248], [3.917, 7.179, 25.264], [7.633, 7.86, 17.803], [2.167, 7.504, 23.449], [7.359, 8.862, 21.608], [5.668, 6.033, 24.846], [4.044, 0.849, 16.877], [3.892, 2.286, 20.08], [5.664, 0.78, 24.836], [3.865, 6.103, 17.713], [3.93, 6.171, 21.101], [0.408, -0.513, 25.206], [5.612, -0.284, 21.132], [0.466, 8.9, 21.589], [2.145, 5.071, 21.159], [7.369, 6.189, 21.442], [2.27, 3.646, 19.707], [3.88, 8.849, 21.495], [7.413, 4.737, 25.223], [9.165, 6.034, 24.845], [3.913, 1.926, 25.266], [3.917, 3.371, 23.74], [2.164, -0.468, 23.253], [5.876, 8.807, 15.164], [3.916, 4.736, 25.215], [2.174, 8.912, 19.476], [0.344, 2.979, 14.913], [9.408, 1.069, 19.293], [2.072, 5.981, 15.407], [0.899, 8.027, 7.945], [2.332, 1.022, 19.486], [9.489, 8.843, 16.797], [7.074, 7.077, 14.269], [4.555, 3.456, 16.604], [7.986, 1.23, 13.075], [5.369, 0.982, 19.518], [3.987, 7.244, 15.533], [9.105, 8.9, 19.676], [9.74, 1.792, 16.554], [6.031, 9.758, 17.413], [7.404, 2.427, 19.344], [7.42, 0.793, 21.173], [8.936, 6.228, 19.485], [1.77, 4.789, 17.496], [5.969, 6.038, 15.898], [0.348, 7.618, 19.764], [6.913, -0.02, 14.316], [5.665, 8.808, 19.605], [2.403, -0.212, 17.709], [6.515, 1.704, 17.139], [5.498, 1.5, 14.783], [3.876, 0.922, 21.568], [10.532, 5.629, 14.55], [3.842, 8.674, 17.492], [0.868, 2.542, 17.818], [0.028, 7.258, 17.669]]}, "run_times": ["melt and quench of 2 cells with the learned potential PET-MAD, 64 runs (174 atoms): 2,218 to 4,965 s each on 4 vCPUs (AMD EPYC, Intel Xeon).", "r²SCAN relaxation, 128 runs (174 atoms): 149 to 1,180 s each on 16 vCPUs (AMD EPYC, Intel Xeon).", "HSE06 single point, 4 runs (174 atoms): 470 to 795 s each on 16 vCPUs (AMD EPYC, Intel Xeon)."]}